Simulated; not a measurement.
{"formula": "Gd2W2O7", "space_group": "I4_1/a", "property": "Mössbauer parameters", "of": {"nucleus": "155Gd"}, "method": {"name": "r²SCAN", "program": "dft", "known_error": "In our tests its isomer shifts missed 17 measured ones by 0.02 mm/s on average, of a range of 0.7."}, "notes": ["The parameters are for atoms at rest. Velocities are for the γ ray of 86.5 keV. They are calculated without the U, on the structure and in the magnetic order that r²SCAN+U gave. The coupling is eQVzz, for the ground level's tabulated quadrupole moment Q of +1270 mb (Stone, IAEA, INDC(NDS)-0833, 2021).", "The isomer shift is against a source in SmPd₃, from the density at the nucleus by a straight line that is fitted to the measured shifts of 17 sites. Thirteen of those sites are in closely related silicides, and none is in an oxide. In our tests on three metals, Vzz was 0.4 to 1.6 times the measured one.", "Spin–orbit coupling is left out, which can move the gradients at and beside Gd and W. In our tests it moved some heavy elements' by next to nothing, and Bi's in Bi₂Se₃ by over half.", "The gradients are those of the magnetic state, whose order, uneven filling of the orbitals or slight distortion can give a site a gradient or an asymmetry that the structure's symmetry forbids.", "The remaining notes are on the crystal's structure and ground state.", "The gap in r²SCAN+U may be too narrow, but a U on Mo or W can also open a gap in a crystal that is really a metal.", "The magnetic orders were compared without spin–orbit coupling, which is strong on W, and can change which is lowest.", "r²SCAN+U can choose the wrong magnetic order, or give one to a crystal that really has none.", "With a U, an order of the d orbitals can distort a crystal far more than it really does."], "caution": "Some of these results are doubtful; see the notes after them.", "values": {"sites": {"Gd": {"isomer_shift_mm_per_s": 0.6, "quadrupole_coupling_mm_per_s": -9.72, "Vzz_1e21_V_per_m2": -22.1, "asymmetry": 0.59, "Vzz_axis": "towards a neighbouring O"}}}, "structure": {"origin_choice": 2, "cell": {"a": 7.36, "c": 10.382}, "sites": [["Gd", "8c", 0, 0, 0], ["W", "8d", 0, 0, 0.5], ["O", "4a", 0, 0.25, 0.125], ["O", "8e", 0, 0.25, 0.4142], ["O", "16f", 0.209, 0.0348, 0.6332]], "relaxed_in": "r²SCAN+U (U = 3 eV on W)", "starting_structure": "a guess, made by putting other elements into another crystal's structure, and relaxing or resizing it with learned potentials"}, "ground_state": {"method": "r²SCAN+U", "program": "dft", "energy_above_hull_meV_per_atom": 39, "magnetic_order": "ferromagnetic", "kind_of_order_is_decided_in_this_method": false}, "notes_on_the_results": {"notes": ["No hyperfine field is given, since in our tests at Eu and Gd its contact part was 3 to 8 times the whole measured field.", "By the DFT code in r²SCAN the crystal is a metal, with moments of up to 6.82 μB, so these values are of another state than the DFT code's in r²SCAN+U.", "The remaining notes are on the crystal's structure and ground state.", "The crystal's relaxation began in space group Fd-3m with 22 atoms in the primitive cell, and didn't keep that symmetry.", "The lowest calculated mixture of competing phases rests on the fitted energy of W, with which that metal's compounds are usually off by 0.1 eV for each of its atoms, and seldom by over 0.3. Alloys and other metal-rich compounds of W are left out in r²SCAN+U, and one of them might lower the mixture.", "The magnetic order is undecided, since the lowest states are too close to rank with confidence.", "The electrons with a U may settle in several states, and this is the lowest that a search found in this cell."]}, "run_times": {"this_property": ["r²SCAN single point (22 atoms, 3×3×3 k-mesh, spin-polarised): 45 s on 4 vCPUs (AMD EPYC).", "r²SCAN single point (22 atoms, 300 k-points, spin-polarised): 75 s on 16 vCPUs (AMD EPYC).", "r²SCAN single point with electric field gradients, 2 runs (22 atoms, spin-polarised): 68 s (300 k-points) and 3.1 min (9×9×9 k-mesh) on 16 vCPUs (AMD EPYC).", "Together these used 90 vCPU-minutes."]}}